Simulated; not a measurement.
{"formula": "SrS", "space_group": "Fm-3m", "property": "point defect", "of": {"defect": "interstitial H"}, "method": {"name": "HSE06 supercell at one k-point, with the atoms held where r²SCAN+rVV10 left them after a search in PBEsol, and corrected for its size", "program": "VASP 6.6.1, with our DFT code for the band gap and the permittivities, and pydefect 0.10.1 for the correction", "known_error": "Hydrogen's levels were 0.09 eV from measured ones on average in eight semiconductors, though in wide gaps it came out deep where a shallow state is also seen."}, "notes": ["Charges from +1 to −1 were calculated, in a supercell of 54 atoms whose images lie 12.8 Å apart. There, at one mean-value k-point, away from Γ, VASP relaxed nine defect structures with PBEsol, and then, with r²SCAN+rVV10, the best at each charge that the defect held. A relaxation stops, often at its first step in the second functional, once it is predicted to gain under 4 meV more in the first or 8 meV in the second, and that gain is counted. One that runs out of steps may have up to 50 meV left. The size correction (after Kumagai and Oba) uses a static permittivity of 10.2.", "Only the nearest neighbours are listed, so longer bonds may be left out.", "The remaining notes are on the crystal's structure and ground state.", "The gap in r²SCAN+rVV10 is typically 20 to 30% too narrow, by our tests."], "caution": "Some of these results are doubtful; see the notes after them.", "values": {"host_band_gap_eV": 3.45, "stable_charges": [1, -1], "transition_levels": [{"charges": "+1/-1", "above_valence_band_eV": 2.24, "below_conduction_band_eV": 1.2}]}, "structure": {"cell": {"a": 6.016}, "sites": [["Sr", "4a", 0, 0, 0], ["S", "4b", 0.5, 0.5, 0.5]], "relaxed_in": "r²SCAN+rVV10", "starting_structure": "a measured one from the Crystallography Open Database"}, "ground_state": {"method": "r²SCAN+rVV10", "program": "our DFT code", "energy_above_hull_meV_per_atom": 0, "magnetic_order": "none"}, "notes_on_the_results": {"notes": ["VASP then ran HSE06 on three of the defect's structures and on the perfect cell, with the atoms held. Those are the states that were stable in r²SCAN or might become so, and the hybrid hasn't tested any other charge. The valence-band top is the perfect cell's highest level, moved by r²SCAN's step from its k-point to the true top, and the gap of 3.4 eV is HSE06's by our DFT code.", "As the Fermi level rises through the gap, the defect's charge goes from +1 to −1. (+1/−1) lies 2.24 eV above the valence-band top and 1.20 eV below the conduction-band bottom. It takes more than one electron at once (negative U), and there the charge 0 lies 0.60 eV higher.", "Counting from the valence-band top, the study from r²SCAN+rVV10's energies, in the same gap, has (+1/−1) at 2.17 eV.", "At a charge of +1, it has 1 S at 1.36 Å. At a charge of −1, it has 4 Sr at 2.42 Å and 4 S at 2.80 Å.", "HSE06 often makes so wide a gap too narrow, by a few tenths of an eV or, in the widest, by over 2 eV, so levels may lie further from one edge or both than is given, and one just inside the true gap may be missed."]}, "run_times": {"this_property": ["Our DFT code, r²SCAN single point, 2 runs (2 atoms): 4 s (9×9×9 k-mesh) and 6 s (6×6×6 k-mesh) on 4 vCPUs (AMD EPYC).", "Our DFT code, r²SCAN single point with band energies, 3 runs (2 atoms): from 4 s (6×6×6 k-mesh, bands at 46 k-points) to 4 s (7×7×7 k-mesh, bands at 4 k-points) on 4 vCPUs (AMD EPYC), summing to 12 s.", "Our DFT code, HSE06 single point (2 atoms, 6×6×6 k-mesh): 4 s on 16 vCPUs (AMD EPYC).", "Our DFT code, r²SCAN DFPT Γ-point phonons, permittivity and Born charges with their ground state (2 atoms, 6×6×6 k-mesh, further k-points of its own for the field's response): 7 s on 4 vCPUs (AMD EPYC).", "pydefect, finite-size charge corrections, 11 runs: 2 to 3 s each on 4 vCPUs, summing to 29 s.", "Its runs, timed or not, include those on the perfect crystal, and the semilocal search for the defect's structures."]}}